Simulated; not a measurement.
{"what": "Modifying a surface, as before an etch: added HBr, on bare rutile SnO₂(110)", "coverage": "6 HBr molecules in the cell, which is 4.7 per nm², or 1 for each (1×1) cell of the unreconstructed face", "series": "The coverage changes, through 1, 2, 3, 4, 6 and 9 in the cell.", "method": "Plane-wave PAW DFT in our DFT code, with a smooth cutoff centred on 570 eV, a Γ-centred 2×2 mesh, a dipole correction, and Gaussian smearing of 0.02 eV, extrapolated to zero. Slabs and gases were relaxed in r²SCAN+rVV10. RPBE, rev-vdW-DF2 and HSE06 are single points on the r²SCAN+rVV10 structures and lattice, and of those only rev-vdW-DF2 has dispersion. The cell keeps the untreated lattice, so a modified layer can be strained. Energies have no zero-point, thermal or spin–orbit terms, and none is a barrier. Each slab's energy had a search for lower electronic states, spin-polarised ones included (a lighter one in HSE06). Each gas is the lowest of a few shapes, in each functional's own lowest spin, which needn't be the measured ground state.", "starting_surface": "Sn₄₈O₉₆, over 128.8 Å². The slab was cut from the bulk crystal, with 4 trilayers, of which the lowest 2 are held. Its back is bare and relaxed. Binding on this face changes with the number of layers. On the bare slab, split water is bound about 0.1 eV (6%) more weakly than with five or six.", "search": "Basin hopping with short anneals, on the learned potentials PET-MAD-XS and PET-MAD-S (1.6), which have no spin, tried 17,330 structures, with the added atoms on the surface, in its bonds and beneath it. The lowest structures from other starting surfaces, at a lower coverage (repeated at other sites), at a neighbouring coverage (after a further search) and with other added elements were also tried here, first on a learned potential. The surface's own atoms could move, but none was added or lost. A structure didn't count if a molecule had come off (but for a hydride that hydrogen bonds hold), if two like added atoms had bonded, if one lay among the held atoms, or if it stood over 6 Å above the starting top. DFT calculated 16 of them and relaxed 8, with PET-MAD-S choosing the optimiser's steps. The lowest in this cell needn't be the real surface's form, nor one that it can reach.", "known_errors": "This surface's values haven't been checked against measurements. On elemental metals, r²SCAN+rVV10 overbound 14 measured adatoms by a mean 12% of their bonds (0.41 eV), and RPBE erred by 5%. Against nine measured enthalpies of reactions among main-group gases, the bare electronic energies were off by a mean 2% (0.16 eV) in r²SCAN+rVV10, 8% in RPBE, 5% in rev-vdW-DF2 and 2% in HSE06. Against four of tungsten's fluorides, which also lack spin–orbit coupling, r²SCAN+rVV10 overbound by a mean 7% (0.9 eV). Removal energies haven't been checked against measurements, and aren't etch rates. They can jump by several eV between coverages, with how well the hole heals. Of about 1,600 whose remaining atoms another calculation also reached, a fifth were over 10% lower with the rest in its lowest known form. RPBE's removal energies can be far below the others'. In one test each on Si, TiN and HfO₂, relaxing the slabs in RPBE at its own volume raised them by 1, 5 and 19% (up to 0.65 eV), which closed under a fifth of that difference. A second search, twice as hard and from another seed, ended over 0.05 eV a cell above or below the first in 3 of 78 plain overlayers, and in 33 of 76 rebuilt layers. Those 33 differed by a median 3% of the mean reaction energy (0.04 eV), and four by over 10%. On the same structures and one k-point, VASP differed from our DFT code by a mean 0.7% in both 173 reaction energies (0.01 eV) and 100 removal energies (0.03 eV).", "doubts": ["Some of these results are doubtful; see the notes after them."], "lowest_structure_in_r²SCAN+rVV10": "The added atoms lie on the surface, and break none of its back bonds. Still whole: 0 of the 6 HBr.", "reaction_energies_eV (negative is downhill)": [{"reaction": "HBr(g) → HBr(surface, split or whole)", "mean_from_the_starting_surface": {"r²SCAN+rVV10": -2.16, "RPBE": -1.16, "rev-vdW-DF2": -1.88, "HSE06": -1.77}, "methods_on_its_sign": "they agree", "mean_from_4_to_6_in_the_cell": {"r²SCAN+rVV10": -1.53, "RPBE": -0.55, "rev-vdW-DF2": -1.39, "HSE06": -1.07}}], "taking_off_an_atom": {"about": "The energy to take one atom of the surface into the gas, alone or with ligands from within 5 Å. PET-MAD-S ranked up to 12 unlike atoms that have enough within that reach, mostly with only their own and the nearest others, and DFT relaxed what the easiest of those left behind. That had no further search, so each value is an upper bound on its reaction's energy in this cell. A lone atom was taken from a modified site. Bonds and moves are net changes, since a like atom can drop into the hole. Only these products were tried.", "from_this_surface": [{"leaves_as": "SnBr₄(g)", "its_unpaired_electrons_in_r²SCAN+rVV10": 0, "energy_eV": {"r²SCAN+rVV10": 5.62, "RPBE": 1.23, "rev-vdW-DF2": 4.59, "HSE06": 3.59}, "methods_on_the_sign": "they agree", "bonds_cut": {"Sn–O": 6, "Sn–Br": 4}, "its_ligands": "It had none of its 4 ligands, and took 4 from other atoms.", "atoms_tried": 2, "largest_move_of_the_rest_Å": 0.83}, {"leaves_as": "H₂O(g)", "its_unpaired_electrons_in_r²SCAN+rVV10": 0, "energy_eV": {"r²SCAN+rVV10": 1.49, "RPBE": 0.73, "rev-vdW-DF2": 1.43, "HSE06": 1.05}, "methods_on_the_sign": "they agree", "bonds_cut": {"Sn–O": 2, "O–H": 1}, "net_bonds_gained_by_the_rest": {"Sn–Br": 1}, "its_ligands": "It had 1 of its 2 ligands, and took 1 from other atoms.", "atoms_tried": 6, "largest_move_of_the_rest_Å": 2.95}]}, "the_modified_layer": {"about": "All in r²SCAN+rVV10, as means over each group. For the surface's own atoms, two numbers are the values before and after the modification. Bonds are judged by distance. A back bond joins two of the starting surface's atoms, other than H and terminal groups, and counts as broken once it's 25% longer or another atom has gone into it. ICOHP (more negative for a stronger covalent bond, and not a bond energy) and the bond order ICOBI come from our DFT code's own, still provisional projection, and compare only between bonds of the same elements. Bader's charges are left out where their basins are in doubt. Löwdin's depend on the projection, and show only trends.", "added_atoms": [{"atoms": "6 Br, bonded to 1 Sn", "height_over_those_Å": 2.56, "Bader_charge_e": -0.5, "Löwdin_charge_e": -0.26, "Br–Sn": {"length_Å": 2.584, "ICOHP_eV": -4.3, "ICOBI": 0.64}}, {"atoms": "6 H, bonded to 1 O", "height_over_those_Å": 0.59, "Bader_charge_e": 0.61, "Löwdin_charge_e": 0.39, "H–O": {"length_Å": 0.986, "ICOHP_eV": -8.84, "ICOBI": 0.72}}], "lowest_and_highest_added_atom_over_the_starting_top_Å": [0.57, 1.16], "mean_distance_to_the_nearest_like_added_atom_Å": {"H": 3.33, "Br": 3.25}, "the_surface's_atoms": [{"atoms": "6 O, bonded to 1 H of the added atoms", "rise_Å": -0.02, "Bader_charge_e": [-1.22, -1.26], "change_of_Löwdin_charge_e": 0.1, "back_bonds_an_atom": {"before": 2.0, "kept": 2.0}, "kept_back_bonds": {"to": "Sn", "length_Å": [1.978, 2.102], "ICOHP_eV": [-6.07, -4.19], "ICOBI": [0.688, 0.449]}}, {"atoms": "6 Sn, bonded to 1 Br of the added atoms", "rise_Å": 0.16, "Bader_charge_e": [2.53, 2.48], "change_of_Löwdin_charge_e": -0.17, "back_bonds_an_atom": {"before": 5.0, "kept": 5.0}, "kept_back_bonds": {"to": "O", "length_Å": [2.035, 2.072], "ICOHP_eV": [-5.0, -4.51], "ICOBI": [0.572, 0.481]}}], "broken_back_bonds_in_the_cell": 0, "the_cell's_net_and_summed_absolute_moments_μB": {"after": [-0.43, 0.4], "note": "No whole number of unpaired electrons gives that net moment for this count of electrons. It comes from partly filled bands on a coarse mesh, and needn't be real."}}, "levels_eV": {"about": "The edges are the highest filled and lowest empty levels on the mesh, from the vacuum over the top face. The whole slab's are often states of its untreated back, so the upper half's take only levels with a third or more of their weight above about the starting slab's middle, and can jump by 1 eV or more as a level crosses that share. They are a thin slab's, which may be surface states, and aren't the bulk's ionisation energy or electron affinity.", "edges": {"r²SCAN+rVV10": {"before": {"whole_slab": [-7.85, -6.41], "upper_half": [-7.85, -6.41]}, "after": "little or no gap, with the Fermi level at -5.68"}, "HSE06": {"before": {"whole_slab": [-8.66, -6.23], "upper_half": [-8.66, -6.23]}, "after": "little or no gap, with the Fermi level at -6.04"}}, "rise_of_the_vacuum_level_over_the_held_atoms'_potential": {"r²SCAN+rVV10": -0.68, "RPBE": -0.68, "rev-vdW-DF2": -0.79, "HSE06": -0.09}}, "other_structures": {"others_that_r²SCAN+rVV10_relaxed_to_within_0.01_to_0.2_eV_a_cell": 2, "some_with_other_sites_or_bonds (which needn't be the next lowest)": [{"r²SCAN+rVV10_energy_above_this_one_eV_a_cell": 0.41, "added_atoms": "6 H bonded to 1 O; 3 Br bonded to 1 Sn; 3 Br bonded to 2 Sn. Broken bonds of the surface's own: 6. New ones: 3."}]}, "structure": {"about": "Relaxed in r²SCAN+rVV10, in Cartesian Å, and without its 102 deepest atoms.", "cell": [[11.709, 0.0, 0.0], [4.018, 10.997, 0.0], [0.0, 0.0, 32.0]], "added": ["Br 12.62 4.27 16.05", "Br 8.78 9.77 16.05", "Br 9.62 3.03 16.04", "Br 3.11 6.67 16.04", "Br 5.77 8.53 16.04", "Br 6.95 1.17 16.04", "H 2.17 2.47 15.45", "H 10.04 7.97 15.45", "H 13.55 8.51 15.45", "H 8.33 4.85 15.45", "H 5.69 3.01 15.45", "H 4.48 10.35 15.45"], "others": ["O 4.02 11.00 14.86", "O 5.24 3.66 14.86", "O 7.87 5.50 14.86", "O 13.10 9.16 14.86", "O 2.62 1.83 14.86", "O 10.49 7.32 14.86", "O 5.37 6.26 13.53", "O 9.22 0.77 13.53", "Sn 6.54 4.60 13.50", "Sn 14.40 10.10 13.50", "Sn 1.31 0.92 13.49", "Sn 3.93 2.75 13.49", "Sn 9.17 6.42 13.49", "Sn 11.79 8.25 13.49", "Sn 12.42 4.56 13.48", "Sn 8.57 10.06 13.48", "Sn 9.77 2.77 13.48", "Sn 3.30 6.43 13.48", "Sn 5.93 8.27 13.48", "Sn 7.15 0.94 13.48", "O 11.82 2.57 13.45", "O 2.79 4.44 13.45", "O 7.98 8.07 13.45", "O 10.65 9.93 13.45", "O 12.93 6.56 13.45", "O 5.07 1.07 13.45", "O 10.36 4.77 13.45", "O 6.52 10.27 13.45", "O 3.86 8.43 13.40", "O 7.71 2.93 13.40", "O 11.69 0.02 12.23", "O 5.23 3.69 12.23", "O 7.84 5.52 12.23", "O 13.09 9.19 12.23", "O 2.60 1.85 12.23", "O 10.47 7.35 12.23", "O 9.78 2.75 11.42", "O 3.32 6.41 11.42", "O 5.94 8.25 11.42", "O 7.17 0.92 11.42", "O 12.42 4.57 11.42", "O 8.57 10.07 11.42"]}, "notes_on_the_results": {"doubts": ["It has little or no gap in r²SCAN+rVV10, and the mesh was chosen for a slab with one.", "In HSE06 the program warned of: gap may close."]}, "run_times": ["r²SCAN+rVV10 relaxation of the starting surface in our DFT code, with other functionals' single points (144 atoms): 1,096 s on 16 vCPUs (AMD EPYC).", "r²SCAN+rVV10 relaxations of a gas in our DFT code, with other functionals' single points, 3 runs (2 to 5 atoms): 137 to 800 s each on 8 vCPUs (AMD EPYC).", "relaxations with the treatment undone, on the learned potential PET-MAD-S (1.6): 28 s on 16 vCPUs (Intel Xeon 6975P-C).", "HSE06 single points in our DFT code, from r²SCAN+rVV10's states (144 atoms): 2,772 s on 32 vCPUs (AMD EPYC 9755).", "basin hopping on the learned potentials PET-MAD-XS and PET-MAD-S (1.6), 3 runs (156 atoms): 5,348 to 7,234 s each on 16 vCPUs (AMD EPYC, Intel Xeon).", "r²SCAN+rVV10 relaxations of a coverage's candidates in our DFT code, with other functionals' single points (156 atoms): 29,708 s on 16 vCPUs (Intel Xeon).", "relaxations with a learned potential, and not DFT, 3 runs (156 atoms): 1 to 2 s each on one shared H100.", "r²SCAN+rVV10 relaxations of the surfaces that products leave behind, in our DFT code, with other functionals' single points (153 atoms): 2,752 s on 16 vCPUs (AMD EPYC).", "HSE06 single points in our DFT code, from r²SCAN+rVV10's states (156 atoms): 193 s on one H100."]}